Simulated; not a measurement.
{"formula": "BaPd2As2", "space_group": "I4/mmm", "property": "the elastic constants, and the bulk, shear and Young's moduli, in a hybrid", "method": {"name": "small strains in a hybrid, starting from the crystal as relaxed in B3LYP", "program": "dft", "run_in": "B3LYP", "as_run": ["There are no elastic constants in B3LYP. A strained cell's energy doesn't fit a stress that is linear in the strain, as happens near an instability. That was in r²SCAN at B3LYP's lattice, where the cells are first relaxed, so none was run in B3LYP."], "in_general": "The crystal is strained slightly along each independent direction, in the hybrid that relaxed it and its own magnetic order. Each cell's atoms are relaxed on a coarse k-mesh, and r²SCAN's change of stress on a fine one corrects for that, except in a magnetic or correlated insulator, or where a strain nearly closes r²SCAN's gap. The moduli are Hill's means at 0 K. The DFT code relaxes the crystal and each strained cell's atoms, and gives the stresses. Our own scripts combine them and fit the constants."}, "structure": {"cell": {"a": 4.601, "c": 10.591}, "sites": [["Ba", "2a", 0, 0, 0], ["Pd", "4d", 0, 0.5, 0.25], ["As", "4e", 0, 0, 0.3698]], "relaxed_in": "B3LYP", "starting_structure": "a calculated one from the Materials Project"}, "values": {"bulk_modulus_in_GPa": null, "shear_modulus_in_GPa": null, "Young's_modulus_in_GPa": null}, "notes_on_the_results": {"notes": ["There are no elastic constants in B3LYP. A strained cell's energy doesn't fit a stress that is linear in the strain, as happens near an instability. That was in r²SCAN at B3LYP's lattice, where the cells are first relaxed, so none was run in B3LYP."]}, "run_times": {"this_calculation": ["r²SCAN relaxation in a fixed cell for the elastic constants, 5 runs (5 atoms, 15×15×15 k-mesh): from 44 s (3 steps) to 8.9 min (13 steps) on 16 vCPUs, summing to 21 min."]}}